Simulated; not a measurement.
{"formula": "PbSO3", "space_group": "Pnma", "property": "dielectric response", "method": {"name": "r²SCAN perturbation theory, at 0 K", "program": "dft", "known_error": "In our tests of r²SCAN on salts of Pb or Bi, without spin–orbit coupling, the static permittivity was typically 17% from the measured one and up to 68% (12 crystals), and no electronic permittivity under 10 was compared with a measurement."}, "notes": ["The indices and the reflectance, at normal incidence, hold well below the gap and above the vibrations, and the polarisability is by Clausius and Mossotti's relation. A single permittivity is a mean over directions, and the single index and the reflectance follow from the mean electronic permittivity. The principal indices are listed lowest first, and the birefringence is their spread.", "Tensors have x along a and y in the plane of a and b, and a Born tensor is that of the atom at its site's listed position, with a row for each direction of the field. An element's sites are numbered in the structure's order.", "The listed frequencies are harmonic, at Γ and transverse, with each degenerate set given once. Stability away from Γ wasn't calculated.", "The remaining notes are on the crystal's structure and ground state.", "The gap in r²SCAN is typically 20 to 30% too narrow, by our tests.", "With spin–orbit coupling a gap in r²SCAN is usually too narrow, so it needn't be nearer the real one than the gap without."], "values": {"static_permittivity": 27.2, "electronic_permittivity": 4.15, "ionic_permittivity": 23.1, "refractive_index": 2.04, "principal_refractive_indices": [2.03, 2.031, 2.051], "birefringence": 0.02, "reflectance_below_the_gap": 0.117, "electronic_polarisability_Å3_per_formula_unit": 9.07, "static_permittivity_tensor": [[24.0, 0, 0], [0, 31.0, 0], [0, 0, 26.7]], "electronic_permittivity_tensor": [[4.12, 0, 0], [0, 4.12, 0], [0, 0, 4.21]], "born_charges_e": [{"site": "Pb", "mean": 3.55, "tensor": [[3.71, 0, -0.24], [0, 3.37, 0], [-0.28, 0, 3.56]]}, {"site": "S", "mean": 2.62, "tensor": [[1.42, 0, -0.72], [0, 3.61, 0], [-0.8, 0, 2.82]]}, {"site": "O1", "mean": -1.94, "tensor": [[-1.88, 0, 0.71], [0, -1.53, 0], [1.1, 0, -2.4]]}, {"site": "O2", "mean": -2.11, "tensor": [[-1.62, -0.24, 0.16], [0.18, -2.73, 0.82], [-0.08, 0.65, -1.99]]}], "infrared_active_frequencies_cm-1": [64, 74, 86, 92, 94, 123, 138, 154, 196, 212, 236, 466, 476, 486, 621, 641, 863, 895, 922, 950, 969], "permittivity_that_each_adds": [0.98, 0.57, 7.96, 6.47, 4.66, 0.64, 0.42, 0.01, 0.15, 0.21, 0.13, 0.03, 0.05, 0.01, 0.07, 0.03, 0.37, 0.2, 0.0, 0.07, 0.05], "other_optical_frequencies_cm-1": [36, 47, 47, 51, 54, 62, 108, 109, 113, 123, 124, 134, 136, 144, 156, 156, 159, 171, 172, 184, 185, 191, 456, 461, 462, 472, 484, 623, 630, 871, 872, 894, 907, 926, 945, 953], "highest_polar_longitudinal_frequency_cm-1": 1011}, "measured": ["Measured: highest zone-centre phonon 965 cm⁻¹ (powder, infrared absorption in Nujol mull).", "Measured on PbSO3 (P21/m): refractive index 2.052 (at 589 nm, immersion liquids).", "Measured on PbSO3 (phase not stated): static permittivity 17.9."], "structure": {"cell": {"a": 7.925, "b": 5.499, "c": 6.81}, "sites": [["Pb", "4c", 0.1863, 0.25, 0.1377], ["S", "4c", 0.0342, 0.25, 0.6484], ["O", "4c", 0.1889, 0.25, 0.5155], ["O", "8d", 0.0611, 0.0296, 0.7845]], "relaxed_in": "r²SCAN", "starting_structure": "a calculated one from the Materials Project"}, "ground_state": {"method": "r²SCAN", "program": "dft", "energy_above_hull_meV_per_atom": 98, "magnetic_order": "none"}, "notes_on_the_results": {"notes": ["Of the 23.1 that the ions add to the mean permittivity, 7.96 comes from the vibration at 86 cm⁻¹ (kinetic energy 53% O, 27% Pb and 20% S), 6.47 from that at 92 cm⁻¹ (46% O, 32% Pb and 22% S) and 4.66 from that at 94 cm⁻¹ (44% O, 29% Pb and 27% S). The lowest vibration that adds 0.1 or more is at 64 cm⁻¹ (90% Pb), and adds 0.98. The polar vibrations' mean frequency, weighted by what each adds and taken over inverse squares, is 91 cm⁻¹.", "The lowest optical vibration's kinetic energy is 90% Pb, and the highest one's 68% O and 32% S.", "The structure's symmetry forbids piezoelectricity."]}, "run_times": {"this_property": ["r²SCAN DFPT Γ-point phonons, permittivity and Born charges with their ground state (20 atoms, 36 k-points, further k-points of its own for the field's response): 20 s on 16 vCPUs (AMD EPYC)."]}}